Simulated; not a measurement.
{"formula": "SrFeAl4", "space_group": "Pmma", "property": "relaxed structure and formation energy", "method": {"name": "r²SCAN", "program": "dft", "known_error": "On magnetic metals in our tests, it missed measured formation enthalpies by 0.08 eV per atom and volumes by 2% on average. Its competing phases and elements may have used any of our builds. Put on one zero, their energies agreed within 0.13 meV per atom in nine of ten, but about one magnetic run in fifty ended in another state."}, "notes": ["A learned potential took the relaxation's first steps, and DFT finished it. No distortion of lower symmetry was looked for, except any that an order of spins or orbitals brings, so the crystal may be unstable against one.", "The hull is built from a list of measured and predicted phases of these elements, in the same method. Most of those were relaxed by a learned potential and then loosely by DFT, which in a few left the potential's cell as it was.", "In our tests the cohesive energies of 22 transition metals missed by 0.4 eV per atom on average, and a compound carries its elements' errors in proportion.", "The states at the Fermi level are averaged over about 0.1 eV.", "A label such as Al1 counts that element's sites, in the structure's order.", "Our list of phases has no other structure of this formula, so none was compared.", "r²SCAN puts the magnetic metals Cr, Fe and Co too low in energy beside many of their compounds, so one that has been made can seem unstable, most of all where that element is among its competing phases. In our tests, the formation energies of CoSb, Co₂P, Zr₂Co, HfCo₂, FeGe, FeSi and Cr₃Si lay about 0.1 to 0.2 eV per atom above measured ones, but those of Pt's alloys with Cr or Fe (CrPt₃, FePt, FePt₃ and Fe₃Pt) lay about as far below.", "r²SCAN can give a metal moments that are too large, or that the real one lacks, and can choose the wrong order."], "structure": {"cell": {"a": 7.909, "b": 3.949, "c": 7.438}, "sites": [["Sr", "2e", 0.25, 0, 0.397], ["Fe", "2e", 0.25, 0, 0.8294], ["Al", "2a", 0, 0, 0], ["Al", "2f", 0.25, 0.5, 0.0513], ["Al", "4j", 0.0712, 0.5, 0.7312]], "relaxed_in": "r²SCAN", "before_relaxation": {"source": "a calculated one from the Alexandria database", "space_group": "Pmma", "cell": {"a": 7.795, "b": 4.032, "c": 7.362}, "sites": [["Sr", "2e", 0.25, 0, 0.3937], ["Fe", "2e", 0.25, 0, 0.8275], ["Al", "2a", 0, 0, 0], ["Al", "2f", 0.25, 0.5, 0.046], ["Al", "4j", 0.0758, 0.5, 0.7266]]}}, "values": {"formation_energy_eV_per_atom": -0.226, "energy_above_hull_meV_per_atom": 50, "cohesive_energy_eV_per_atom": 3.7, "band_gap_eV": 0.0, "states_at_fermi_level_per_eV_per_atom": 0.31, "unenhanced_sommerfeld_coefficient_mJ_per_K2_per_mol_of_atoms": 0.72, "density_g_per_cm3": 3.59, "volume_Å3_per_atom": 19.36, "magnetic_order": "antiferromagnetic", "kind_of_order_is_decided_in_this_method": true, "net_moment_μB_per_formula_unit": 0.0, "dimensions_of_bonding": 3, "is_polar": false, "nearest_neighbours_Å": {"Fe–Al": 2.35, "Sr–Fe": 3.22}, "neighbours": {"Sr": "1 Fe at 3.22 Å, 12 Al at 3.24 to 3.55 Å and 2 Sr at 3.95 Å", "Fe": "8 Al (2 at 2.35, 4 at 2.54 and 2 at 2.57 Å) and 1 Sr at 3.22 Å", "Al1": "2 Fe at 2.35 Å (180° apart), 8 Al (4 at 2.82 and 4 at 2.87 Å) and 2 Sr at 3.55 Å", "Al2": "2 Fe at 2.57 Å, 8 Al (2 at 2.77, 4 at 2.82 and 2 at 3.01 Å) and 2 Sr at 3.24 Å [distorted cuboctahedron]", "Al3": "2 Fe at 2.54 Å, 5 Al at 2.77 to 3.01 Å and 4 Sr (2 at 3.36 and 2 at 3.48 Å)"}, "shortest_distances_of_other_pairs_Å": {"Fe–Fe": 3.95}, "lowest_mixture_of_other_formulas": [{"formula": "FeAl2", "space_group": "I4/mmm", "share_of_atoms": 0.5, "formation_energy_eV_per_atom": -0.251, "structure_is_by_analogy": true}, {"formula": "SrAl2", "space_group": "Imma", "share_of_atoms": 0.5, "formation_energy_eV_per_atom": -0.3, "structure_is_from": "the Materials Project"}], "energy_above_that_mixture_meV_per_atom": 50}, "notes_on_the_results": {"notes": ["The formation energy is relative to fcc Sr (ferromagnetic in r²SCAN, unlike the real metal; the moments lower that metal by about 8 meV per Sr atom), ferromagnetic bcc Fe and fcc Al."]}, "run_times": {"relaxation_and_ground_state": ["The learned potential PET-OMat, first guess at the structure, which DFT may not use (12 atoms): 7 s on 4 vCPUs (AMD EPYC).", "r²SCAN single point, 6 runs (12 atoms): from 12 s (160 k-points, light settings) to 27 s (144 k-points, spin-polarised, light settings) on 4 vCPUs (AMD EPYC), summing to 1.9 min.", "r²SCAN single point, 19 runs (spin-polarised): from 9 s (12 atoms, 192 k-points, light settings) to 30 s (24 atoms, 200 k-points) on 16 vCPUs (AMD EPYC), summing to 4.0 min.", "r²SCAN relaxation, 3 runs (spin-polarised): from 23 s (12 atoms, 168 k-points, 6 steps) to 49 s (24 atoms, 200 k-points, 4 steps) on 16 vCPUs (AMD EPYC), summing to 97 s.", "r²SCAN single point with band energies (24 atoms, 200 k-points, bands at 112 k-points, spin-polarised): 55 s on 16 vCPUs (AMD EPYC).", "Together these used 1.9 vCPU-hours."]}}